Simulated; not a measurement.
{"material": "amorphous As₂₇S₃₉Se₃₄", "family": "selector and phase-change alloys", "design": {"base": "Se", "second": "As", "second_percent": 27, "third": "S", "third_percent": 39, "fourth": null, "fourth_percent": 0}, "nominal_atomic_percent": {"As": 27.0, "S": 39.0, "Se": 34.0}, "method": "One cell of this glass, which learned potentials quenched from the melt and DFT then relaxed. One cell's values scatter about the glass's. The melts were cooled under a load, which was chosen to bring six trial glasses near their measured densities. So fast a quench leaves more disorder than a real glass has, and the composition may really crystallise or unmix. VASP then calculated the cells in r²SCAN+rVV10 at one k-point, without spin. A cell counts as relaxed if no force is over 0.15 eV/Å. A learned potential proposes how the ions follow a strain or a field, and directions in which it slides are pinned. That can leave one cell's modulus a fifth too high. The moduli are Voigt's averages, an upper bound. Neighbours are counted within 0.4 Å of the sum of their covalent radii but not across four-membered rings, and their means are over the atoms. The mean bond length averages each kind of bond's median. The formation energy is from the elements' crystals and molecules, whose runs had their own cutoff and k-meshes, with no correction. The electrons' responses are plain r²SCAN's. The spectrum is of independent electrons on a finer mesh, with the empty bands raised by HSE06's shift. Tauc's line is fitted where α is 100,000 to 400,000 per cm. The index is at 1550 nm, from that spectrum alone. The index leaves out the defects' absorption, below the Tauc gap or under 0.25 eV in r²SCAN. A nearly gapless cell's index can be a fifth from the others'.", "check_against_measurements": {"summary": "Against measurements on chalcogenide films and glasses, this method's mean error, and its root-mean-square error in a change, were: density 3% low and 4% (32 cases, and 1 with no value); Young's modulus 14% low and 20% (32 cases); index 7% high and 11% (18 cases); dielectric constant κ 4% high and 24% (8 cases, and 2 with no value); Tauc gap 22% low and 29% (27 cases). Over amorphous materials of all sorts, they were 1% high and 2% for 50 bond lengths, and 1% high and 13% for 53 coordination numbers. Between like materials the Tauc gap did no better than predicting no change. There were too few cases to judge dielectric constant κ. No formation energy or thermal conductivity was compared.", "properties": {"density": {"bar": "met", "least_change_taken_as_resolved": "10%"}, "Young's modulus": {"bar": "missed, with an error in a change of 20%, against a bar of 13% and 44% for predicting no change", "least_change_taken_as_resolved": "22%"}, "refractive index": {"bar": "missed, with an error in a change of 11%, against a bar of 3.5% and 22% for predicting no change", "least_change_taken_as_resolved": "13%"}, "mean bond length": {"bar": "missed, with an error in a change of 2.7% among films, against a bar of 2% and 22% for predicting no change", "least_change_taken_as_resolved": "4%"}, "mean coordination number": {"bar": "missed, with an error in a change of 13% (15% among films), against a bar of 10% and 69% for predicting no change", "least_change_taken_as_resolved": "17%"}}, "failed": {"Tauc gap, between like materials": "an error in a change of 29%, against a bar of 9% and 24% for predicting no change"}}, "atoms_in_the_cell": {"As": 26, "S": 38, "Se": 33}, "density_g_per_cm3": 3.467, "youngs_modulus_gpa": 11.923, "mean_coordination": 2.268, "mean_bond_length_angstrom": 2.307, "formation_energy_ev_per_atom": -0.004, "bulk_modulus_gpa": 9.047, "shear_modulus_gpa": 4.656, "failures": [], "structure_from_the_learned_potential": {"cubic_cell_side_angstrom": 13.901, "positions_angstrom": {"As": [[2.114, 4.612, 9.95], [0.626, 13.682, 5.955], [11.979, 0.456, 2.733], [5.283, 2.082, 4.071], [3.576, 10.382, 0.124], [2.046, 7.066, 6.106], [12.258, 10.572, 10.696], [1.105, 4.772, 1.913], [5.741, 10.853, 2.805], [5.443, 2.476, 9.306], [13.437, 3.899, 4.958], [13.321, 7.186, 3.486], [1.501, 3.126, 12.768], [9.514, 6.807, 7.756], [0.648, 8.147, 0.558], [11.525, 10.204, 5.41], [6.22, 12.92, 11.485], [6.268, 5.387, 7.278], [3.629, 0.938, 7.009], [1.656, 0.316, 2.783], [0.98, 9.499, 7.802], [7.138, 4.209, 11.869], [7.044, 9.284, 7.093], [11.298, 5.937, 10.467], [5.452, 13.892, 0.963], [0.926, 11.26, 12.297]], "S": [[1.49, 9.198, 5.591], [4.398, 0.217, 5.012], [0.022, 12.056, 10.345], [1.875, 9.409, 11.25], [10.573, 7.985, 11.086], [12.859, 8.378, 7.975], [12.667, 5.791, 6.1], [4.205, 7.219, 5.338], [10.25, 11.697, 10.754], [13.812, 1.76, 2.989], [4.621, 11.338, 11.108], [9.491, 5.143, 9.324], [11.865, 2.962, 11.722], [7.166, 2.224, 10.739], [12.925, 1.199, 8.88], [1.612, 4.409, 4.117], [5.061, 9.643, 8.117], [11.455, 6.827, 4.782], [8.806, 12.029, 4.393], [7.608, 7.174, 2.685], [7.886, 8.009, 8.784], [2.952, 8.484, 12.747], [4.744, 5.24, 5.585], [2.282, 2.492, 10.714], [4.954, 9.172, 1.343], [12.806, 10.444, 12.896], [8.962, 1.875, 4.643], [9.339, 10.09, 4.611], [13.188, 12.286, 7.096], [6.531, 6.501, 1.11], [12.672, 8.681, 2.01], [11.331, 9.699, 7.659], [2.068, 7.584, 8.355], [12.846, 5.305, 2.212], [2.005, 6.875, 1.925], [2.346, 13.013, 7.303], [13.272, 2.23, 12.977], [4.15, 12.424, 2.061]], "Se": [[9.967, 3.402, 3.41], [1.177, 13.806, 0.502], [1.481, 10.21, 1.401], [11.349, 12.55, 5.855], [4.739, 10.394, 4.787], [6.08, 4.334, 1.394], [5.507, 9.521, 10.286], [8.78, 13.352, 0.16], [10.458, 13.848, 11.094], [8.303, 11.251, 7.832], [0.979, 5.337, 11.954], [4.474, 0.242, 12.662], [12.576, 13.084, 0.782], [4.833, 4.749, 12.464], [6.636, 3.02, 7.273], [7.389, 1.029, 3.372], [4.291, 1.951, 1.839], [10.256, 12.105, 1.429], [7.678, 3.179, 0.102], [10.886, 4.813, 12.548], [0.761, 12.304, 3.973], [0.828, 3.418, 6.965], [4.331, 5.591, 10.306], [9.322, 8.933, 0.282], [9.699, 7.297, 1.922], [7.494, 12.647, 6.208], [10.687, 2.149, 1.557], [10.779, 0.764, 8.882], [7.247, 11.668, 13.305], [5.325, 0.151, 8.582], [8.706, 7.755, 12.271], [8.239, 5.853, 5.96], [13.114, 3.406, 8.672]]}}, "structure_relaxed_by_dft": {"cubic_cell_side_angstrom": 14.035, "positions_angstrom": {"As": [[2.192, 4.882, 10.132], [0.597, 13.964, 6.073], [12.089, 0.367, 2.537], [5.293, 2.109, 4.026], [3.51, 10.491, 0.234], [2.165, 7.11, 6.28], [12.142, 10.396, 10.641], [1.059, 4.834, 1.986], [6.102, 10.942, 2.507], [5.45, 2.689, 9.301], [13.474, 3.993, 5.101], [13.375, 7.262, 3.499], [1.689, 3.284, 12.945], [9.93, 6.898, 7.986], [0.546, 8.217, 0.599], [11.84, 10.43, 5.206], [6.207, 12.972, 11.593], [6.6, 5.551, 7.557], [3.59, 1.178, 7.15], [1.59, 0.589, 2.988], [1.05, 9.774, 7.626], [7.019, 4.53, 11.794], [7.242, 9.125, 7.292], [11.443, 5.948, 10.766], [5.653, 0.073, 0.841], [0.618, 11.286, 12.371]], "S": [[1.708, 9.189, 5.491], [4.156, 0.424, 5.08], [13.868, 11.82, 10.278], [1.899, 9.556, 11.465], [10.572, 7.878, 11.548], [13.064, 8.646, 7.786], [12.857, 5.944, 6.146], [4.347, 7.288, 5.605], [10.251, 11.707, 10.562], [13.723, 1.827, 2.95], [4.696, 11.335, 11.168], [9.732, 5.189, 9.479], [12.21, 2.803, 11.839], [6.78, 2.37, 11.094], [13.122, 1.174, 8.984], [1.542, 4.397, 4.193], [5.245, 9.147, 8.436], [11.551, 6.905, 4.854], [9.369, 11.929, 3.518], [7.55, 7.046, 3.078], [8.524, 8.411, 9.008], [2.986, 8.646, 12.966], [5.033, 5.367, 5.9], [2.554, 2.772, 10.893], [4.754, 9.29, 1.7], [12.656, 10.325, 12.885], [8.969, 2.011, 4.403], [9.712, 10.122, 4.318], [13.211, 12.532, 7.1], [6.27, 6.567, 1.595], [12.669, 8.687, 1.938], [11.474, 9.881, 7.392], [2.007, 7.887, 8.458], [12.933, 5.334, 2.269], [1.908, 6.981, 2.016], [2.273, 13.422, 7.529], [13.654, 2.246, 13.144], [4.622, 12.652, 2.263]], "Se": [[9.84, 3.285, 2.841], [1.329, 13.924, 0.693], [1.327, 10.368, 1.331], [11.51, 12.781, 5.694], [5.328, 10.528, 4.827], [6.209, 4.355, 1.37], [5.777, 9.521, 10.533], [8.884, 13.194, 0.225], [10.625, 13.791, 11.12], [8.004, 11.371, 7.484], [1.005, 5.461, 12.173], [4.401, 0.07, 12.817], [13.141, 13.123, 0.768], [4.886, 5.254, 12.681], [6.982, 3.187, 7.484], [7.302, 0.777, 3.695], [4.325, 1.878, 1.766], [10.311, 11.831, 1.383], [7.989, 3.863, 13.938], [11.02, 4.517, 12.659], [0.967, 12.585, 4.121], [0.795, 3.565, 7.086], [4.306, 6.027, 10.513], [9.092, 8.745, 0.477], [9.566, 7.123, 2.079], [6.211, 12.245, 6.122], [10.709, 1.857, 1.175], [10.943, 0.809, 9.029], [7.157, 11.673, 13.443], [5.334, 0.356, 8.652], [8.582, 7.638, 12.528], [8.573, 6.037, 6.211], [13.369, 3.396, 8.9]]}}, "run_times": ["melt and quench on a learned NEP in LAMMPS, and an anneal on PET-MAD-S 1.6, 6 runs (97 to 103 atoms): 882 to 1,079 s each on 4 vCPUs (AMD EPYC).", "r²SCAN+rVV10 relaxation in VASP, 6 runs (97 to 103 atoms): 486 to 2,008 s each on 16 vCPUs (AMD EPYC, Intel Xeon).", "r²SCAN response to a field in VASP, with no result: 495 s on 16 vCPUs (AMD EPYC).", "r²SCAN+rVV10 elastic constants in VASP, 6 runs (97 to 103 atoms): 1,109 to 1,538 s each on 16 vCPUs (AMD EPYC, Intel Xeon).", "HSE06 levels in VASP, 4 runs (97 to 103 atoms): 148 to 1,057 s each on 16 vCPUs (AMD EPYC).", "r²SCAN optical spectrum in VASP, 4 runs (97 to 103 atoms): 486 to 995 s each on 16 vCPUs (AMD EPYC, Intel Xeon).", "r²SCAN response to a field in VASP, 3 runs (97 to 103 atoms): 2,986 to 4,853 s each on 16 vCPUs (AMD EPYC).", "r²SCAN+rVV10 force constants in VASP, 3 runs (97 to 103 atoms): 519 to 806 s each on 16 vCPUs (AMD EPYC, Intel Xeon)."]}